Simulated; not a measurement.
{"formula": "LaIrSn2", "space_group": "Immm", "property": "Mössbauer parameters", "of": {"nucleus": "193Ir"}, "method": {"name": "r²SCAN", "program": "dft", "known_error": "These runs use's own PAW data, which differ from the ground state's."}, "notes": ["Spin–orbit coupling is left out, which can move the gradients at and beside Ir and Sn. In our tests it moved some heavy elements' by next to nothing, and Bi's in Bi₂Se₃ by over half.", "Where the asymmetry is near 1, the signs and Vzz's axis say little."], "values": {"sites": {"Ir": {"isomer_shift_mm_per_s": -0.33, "quadrupole_splitting_mm_per_s": 2.57, "Vzz_1e21_V_per_m2": 14.5, "asymmetry": 0.97}}}, "structure": {"cell": {"a": 4.682, "b": 9.68, "c": 17.301}, "sites": [["La", "4g", 0, 0.235, 0], ["La", "4i", 0, 0, 0.209], ["Ir", "8l", 0, 0.2502, 0.3535], ["Sn", "4i", 0, 0, 0.4164], ["Sn", "4j", 0.5, 0, 0.081], ["Sn", "8l", 0, 0.339, 0.1984]], "relaxed_in": "r²SCAN", "starting_structure": "a calculated one from the Alexandria database"}, "ground_state": {"method": "r²SCAN", "program": "dft", "energy_above_hull_meV_per_atom": 0, "magnetic_order": "none"}, "notes_on_the_results": {"notes": ["The parameters are for atoms at rest. Velocities are for the γ ray of 73 keV. The splitting has the sign of eQVzz, for the ground level's tabulated quadrupole moment Q of +751 mb (Stone, IAEA, INDC(NDS)-0833, 2021).", "At Ir the asymmetry is so near 1 that the quadrupole splitting and Vzz have no sign.", "By Löwdin's projections in the DFT code, Ir's d orbitals hold 8.19 electrons, and dxy + dx²−y² − (dxz + dyz)/2 − dz² is −0.01, with z along the axis of Vzz. These counts move charge from anions to cations, so they compare only between sites with like neighbours, and to about 0.03 electron. A positive imbalance makes Vzz more positive, but uneven p orbitals, which aren't counted, often outweigh it.", "The isomer shift is against Ir metal, from the density at the nucleus by a straight line that is fitted to the measured shifts of 7 sites. So few sites make the known error itself unsure, and five of them are complex ions, which we calculated in salts of our own choice."]}, "run_times": {"this_property": ["r²SCAN single point with electric field gradients (16 atoms, 540 k-points): 2.6 min on 4 vCPUs (Intel Xeon).", "r²SCAN single point with electric field gradients on a coarser k-mesh as a check (16 atoms, 225 k-points): 36 s on 4 vCPUs (Intel Xeon).", "r²SCAN single point (16 atoms, 225 k-points): 14 s on 16 vCPUs (AMD EPYC).", "Together these used 17 vCPU-minutes."]}}